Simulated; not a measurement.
{"step": "acac* → CH3C(O)CHC(CH2)O* + H*", "abbreviations": {"acac": "acetylacetonate, C5H7O2"}, "face": "RuAl(110)", "about": "Part of a network of reactions for the thermal atomic layer deposition of RuAl on itself. The slab was cut from the crystal at rev-vdW-DF2's lattice (a = 2.993 Å), and is 6.3 Å thick, with its lowest 50% of atoms held and Al and Ru outermost. In rev-vdW-DF2 its surface energy is 42% above that of the lowest face that was tried, (100), at chemical potentials midway between those of the film's equilibria with its two neighbouring solids. In rev-vdW-DF2's tests of this slab with Cl, CO and an adatom, a finer k-mesh than the energies' moved an energy of adsorption by up to 0.007 eV (0.4%), a wider cell (where the site was the same) by 0.01 eV (0.6%), and more held layers by 0.05 eV (2.7%), where the percentages are of those energies' mean size. The clean slab has no moment in rev-vdW-DF2, but r²SCAN+rVV10 has a magnetic state that is 1 meV an atom lower, which isn't used.", "method": "Plane-wave PAW DFT in our DFT code. rev-vdW-DF2 made the structures and vibrations, from starts that learned potentials proposed, and r²SCAN+rVV10, optB88-vdW and RPBE are single points on those structures. optB88-vdW is close kin to rev-vdW-DF2, so their agreement shows little, and RPBE has no dispersion, so it binds large fragments too weakly. A star marks what is adsorbed. Each fragment is alone in its cell on a clean face, where a film that grows is crowded and rough. Energies are electronic, with no zero-point energy unless they say so. The slab is Al32Ru32, with its lowest 32 atoms held, in a cell of 1.01 nm² by 22.5 Å, with a dipole correction. Its k-mesh is 2×2 shifted for structures and 3×3 for energies, which are extrapolated from a Gaussian smearing of 0.2 eV. Each energy had a search for lower electronic states. rev-vdW-DF2's also tested for a magnet, and the other methods have spin only where it found one. Wavenumbers are with the slab held still, so by the reduced mass the stretch of a bond to one of its atoms is too low, by up to about half where that atom is much the lighter. Reactants and products are each at their lowest found, and apart, from runs that aren't among those timed here. Atoms count as bonded within 1.22 times the sum of their covalent radii plus 0.1 Å, and hollows of different stacking aren't told apart.", "search": "The learned potential PET-MAD began 18 scans and 40 guesses with the bonds half made, and refined the lowest, which it also tried at 24 other places. Another learned potential climbed from 32 copies of the lowest tops. DFT tried 3 of the lowest paths, and a lower one may exist. Moves between sites and conformers are taken to be faster than the step. One calculator jumped between all these structures, which is the likely cause of any warning on its trajectory's energy.", "known_errors": ["Against 15 barriers of small molecules on Ru, Rh, Ir and NiAl, derived from measurements (three are those of functionals that match molecular beams, one of them RPBE), the mean absolute error was 0.41 eV (46% of the mean size) in rev-vdW-DF2, 0.50 (55%) in r²SCAN+rVV10, 0.35 (39%) in optB88-vdW and 0.16 (18%) in RPBE. On average rev-vdW-DF2 put the 7 from the gas 0.56 eV (77%) too low, the 5 splittings on the surface 0.29 eV (31%) too low and the 3 recombinations 0.28 eV (22%) too high. In rev-vdW-DF2, 29 differences between them of over 0.2 eV (0.87 on average) were 58% off, and 86% had the right sign. So rev-vdW-DF2 missed our pass mark (0.2 eV and 25%, with differences under 50% off and 85% right in sign). RPBE met it. Trends between faces are barely tested. No measured case had a halogen, a precursor or a large ligand, or was on Mo or a silicide.", "A random 162 steps were searched again on PET-MAD alone, about three times as hard and from another seed. In rev-vdW-DF2 its top was over 0.1 eV lower (about 14% of a typical barrier) in 24, and that much higher in 11. Only 10 of the lower ones were converged saddles that lead to the products, and those were at most 0.5 eV lower.", "As a test of the program alone, VASP made r²SCAN+rVV10 single points on the same structures for 1099 steps of smaller fragments without spin. Its barriers differed from our DFT code's by a mean 0.004 eV (0.6% of their mean size), and by at most 0.03."], "outcome": "The top is a saddle that was converged on DFT's forces, with a negative curvature along its mode. DFT relaxations from its two sides gave the structures before and after it. Those could stop at 0.05 eV/Å, so either may be a shelf and no true minimum.", "top_above_the_reactants_eV": {"rev-vdW-DF2": 0.48, "r²SCAN+rVV10": 0.3, "optB88-vdW": 0.57, "RPBE": 0.64, "range": "0.34 eV, 68% of their mean size (0.27 eV without RPBE)"}, "reaction_energy_eV": {"rev-vdW-DF2": -0.18, "r²SCAN+rVV10": -0.32, "optB88-vdW": -0.11, "RPBE": -0.02, "range": "0.30 eV, 190% of their mean size (0.21 eV without RPBE)", "signs": "too near zero to tell"}, "rates": {"about": "By transition-state theory, at kT/h over the highest in free energy of the top and the two sides, with no tunnelling, diffusion or count of equivalent paths. Where two fragments meet, a constant is per site, and is to be multiplied by both coverages. The adsorbate's atoms vibrate harmonically on a rigid slab, with imaginary modes and those under 50 cm⁻¹ raised to that, which understates the entropy of what is loosely bound.", "°C": [200, 300, 400], "forward": {"rev-vdW-DF2_zero_point_change_to_the_top_eV": -0.14, "rev-vdW-DF2_prefactor_over_the_top_at_300_°C_per_s": "3.5e+12", "log10_rate_constant_per_s": {"rev-vdW-DF2": [8.9, 9.6, 10.1], "r²SCAN+rVV10": [10.8, 11.2, 11.4], "optB88-vdW": [7.9, 8.8, 9.4], "RPBE": [7.1, 8.1, 8.8], "range": [3.7, 3.1, 2.6], "range_without_RPBE": [2.9, 2.4, 2.0]}}, "backward": {"rev-vdW-DF2_zero_point_change_to_the_top_eV": -0.01, "rev-vdW-DF2_prefactor_over_the_top_at_300_°C_per_s": "7.1e+12", "log10_rate_constant_per_s": {"rev-vdW-DF2": [5.9, 7.2, 8.0], "r²SCAN+rVV10": [6.4, 7.6, 8.4], "optB88-vdW": [5.7, 7.0, 7.9], "RPBE": [5.9, 7.1, 8.0], "range": [0.7, 0.6, 0.5], "range_without_RPBE": [0.7, 0.6, 0.5]}}}, "in_rev-vdW-DF2": {"apart": {"acac*": "C to 1 Ru (×3); O to 1 Al; O to 1 Al and 1 Ru", "CH3C(O)CHC(CH2)O*": "C to 1 Al and 1 Ru; C to 1 Ru (×3); O to 1 Al; O to 2 Al and 1 Ru", "H*": "H to 2 Ru"}, "along_the_path": {"before": {"eV_against_the_top_on_the_structures_mesh": -0.13, "parting_C10–H13_Å": 1.19, "bonded": "C to 1 Ru (×2); O to 1 Al and 1 Ru (×2); C to 1 Al and 1 Ru (×2); H to 1 Ru"}, "top": {"eV_against_the_top_on_the_structures_mesh": 0.0, "parting_C10–H13_Å": 1.52, "bonded": "C to 1 Ru (×2); O to 1 Al and 1 Ru (×2); C to 1 Al and 1 Ru (×2); H to 1 Ru"}, "after": {"eV_against_the_top_on_the_structures_mesh": -0.49, "parting_C10–H13_Å": 2.41, "bonded": "C to 1 Ru (×2); O to 1 Al and 1 Ru (×2); C to 1 Al and 1 Ru (×2); H to 1 Al and 2 Ru"}}, "at_the_top": {"bonds_to_the_slab_Å": {"C5–Ru(s)": [2.17], "O6–Al(s)": [1.87], "O6–Ru(s)": [2.24], "C7–Ru(s)": [2.28], "C7–Al(s)": [2.42], "C9–Ru(s)": [2.22], "C9–Al(s)": [2.23], "C10–Ru(s)": [2.25], "H13–Ru(s)": [1.68], "O14–Al(s)": [1.93], "O14–Ru(s)": [2.17]}, "own_bonds_Å": {"C1–C5": 1.51, "C5–O6": 1.4, "C5–C7": 1.44, "C7–C9": 1.53, "C9–C10": 1.44, "C9–O14": 1.42}, "bader_charge_e": -1.9, "bader_charges_e": {"C1": 0.04, "C5": 0.4, "O6": -1.23, "C7": -0.23, "C9": 0.25, "C10": -0.07, "O14": -1.17}, "work_function_eV": {"clean": 4.91, "with_it": 4.19}, "d_band_centre_of_the_bonded_atoms_when_clean_eV": -0.83, "largest_move_of_a_slab_atom_Å": 0.23, "wavenumbers_cm-1": "759i 137 151 182 207 214 247 280 294 316 333 395 430 440 518 533 584 607 760 832 842 881 933 995 1009 1080 1105 1121 1236 1269 1348 1374 1403 1418 1427 1832 2908 2988 2999 3002 3032 3080", "structure_Å": "C1 0.00 0.00 3.10; H2 0.03 -1.08 3.31; H3 -0.33 0.53 4.01; H4 1.02 0.34 2.85; C5 -0.95 0.31 1.97; O6 -0.86 1.63 1.51; C7 -2.23 -0.35 1.91; H8 -2.29 -1.23 2.57; C9 -3.63 0.23 1.74; C10 -4.18 1.38 2.40; H11 -5.13 1.20 2.92; H12 -3.47 1.99 2.96; H13 -4.69 2.53 1.55; O14 -4.47 -0.89 1.50; Ru(s) -0.88 -0.86 0.14; Al(s) -1.86 1.80 -0.05; Ru(s) 0.82 1.62 0.03; Al(s) -3.40 -1.02 -0.10; Ru(s) -4.35 1.64 0.17; Ru(s) -6.07 -0.82 0.04"}}, "run_times": ["a search for a fragment's poses with the learned potential PET-MAD (78 atoms): 440 s on 16 vCPUs (Intel Xeon).", "a search for a step's saddles with the learned potential PET-MAD (78 atoms): 1,740 s on 16 vCPUs (Intel Xeon).", "rev-vdW-DF2 search for a saddle and its ends in our DFT code, with the learned potential PET-MAD choosing the steps (78 atoms): 1,622 s on 16 vCPUs (Intel Xeon).", "rev-vdW-DF2 relaxation of a slab in our DFT code (64 atoms): 22 s on 16 vCPUs (AMD EPYC).", "rev-vdW-DF2 single point on a slab in our DFT code, with a search for lower electronic states, 3 runs (64 to 78 atoms): 40 to 566 s each on 16 vCPUs (Intel Xeon).", "r²SCAN+rVV10 single point on a slab in our DFT code, with a search for lower electronic states, 2 runs (64 to 78 atoms): 60 to 95 s each on 16 vCPUs (AMD EPYC).", "optB88-vdW single point on a slab in our DFT code, with a search for lower electronic states, 2 runs (64 to 78 atoms): 35 to 61 s each on 16 vCPUs (AMD EPYC, Intel Xeon).", "RPBE single point on a slab in our DFT code, with a search for lower electronic states, 2 runs (64 to 78 atoms): 22 to 27 s each on 16 vCPUs (AMD EPYC, Intel Xeon).", "searches for saddles and their ends with a learned potential, and not DFT (78 atoms): 28 s on one shared H100.", "rev-vdW-DF2 force constants of an adsorbate by finite differences in our DFT code, 3 runs (78 atoms): 245 to 964 s each on 16 vCPUs (AMD EPYC, Intel Xeon)."]}